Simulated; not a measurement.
{"formula": "SrF2", "space_group": "Fm-3m", "property": "sound speeds, the Debye temperature, and rough estimates of the thermal conductivity", "method": {"name": "Christoffel's equation for sound, starting from the crystal as relaxed in vdW-DF-cx", "program": "VASP 6.6.1", "run_in": "vdW-DF-cx", "by_quantity": ["Debye temperature, longitudinal speed of sound, transverse speed of sound: vdW-DF-cx, from the elastic constants"], "in_general": "The elastic constants, from strained cells in the ground state's own method, give the speeds and the Debye temperature. Cahill's model gives the conductivity of a glass, and Slack's formula a rough one for the crystal, with no scattering calculated and the anharmonicity guessed from Poisson's ratio. In our test on 51 measured crystals, with r²SCAN's elastic constants, Slack's was typically off by a factor of 2.6, either way. The ground state's own program gives the stresses. Our own scripts fit the elastic constants to them, and apply the published formulas."}, "structure": {"cell": {"a": 5.792}, "sites": [["Sr", "4a", 0, 0, 0], ["F", "8c", 0.25, 0.25, 0.25]], "relaxed_in": "vdW-DF-cx", "starting_structure": "a measured one from the Crystallography Open Database"}, "values": {"longitudinal_sound_speed_of_a_polycrystal_in_km/s": 5.2, "shear_sound_speed_of_a_polycrystal_in_km/s": 2.83, "Debye_mean_of_the_sound_speeds_in_km/s": 3.16, "highest_sound_speed_in_any_direction_in_km/s": 5.34, "lowest_sound_speed_in_any_direction_in_km/s": 2.72, "acoustic_impedance_of_a_polycrystal_in_MRayl": 22.3, "Debye_temperature_from_the_elastic_constants_in_K": 372, "least_lattice_thermal_conductivity_at_300_K_by_Cahill's_model_in_W/(m_K)": 0.85, "lattice_thermal_conductivity_at_300_K_by_Slack's_formula_in_W/(m_K)": 9.4}, "notes_on_the_results": {"notes": ["Sound, from the elastic constants by VASP's vdW-DF-cx: in a polycrystal 5.20 km/s lengthwise and 2.83 in shear, from a bulk modulus of 70.2 GPa, a shear modulus of 34.5 GPa and a density of 4.29 g/cm³. Its acoustic impedance is 22.3 MRayl.", "The three waves' speeds in km/s are 5.34, 2.72 and 2.72 along a. Over all directions they range from 2.72 to 5.34.", "Debye temperature: 372 K, from a mean speed of 3.16 km/s, which is over the single crystal's directions and weights the slowest waves most.", "Cahill's model gives 0.85 W/(m K) at 300 K for the conductivity that its lattice would have as a glass, which is roughly the least that it could have.", "Slack's formula gives 9.4 W/(m K) at 300 K, for 3 atoms in the primitive cell and a Grüneisen parameter of 1.71, which is only guessed from Poisson's ratio, 0.29. No scattering of phonons was calculated."]}, "run_times": {"this_calculation": ["The learned potential PET-OMat, finite-difference Hessian to precondition DFT's relaxation, 2 runs (3 atoms): 9 s each on 4 vCPUs (AMD EPYC).", "VASP, vdW-DF-cx relaxation in a fixed cell for the elastic constants, 2 runs (3 atoms, 7×7×7 k-mesh, 2 steps): 31 to 38 s each on 16 vCPUs (AMD EPYC).", "Together these used 20 vCPU-minutes."]}}